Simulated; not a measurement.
{"formula": "NiRhPd", "space_group": "I4mm", "property": "optical response and colour of a metal", "method": {"name": "r²SCAN", "program": "dft", "known_error": "In our tests on 21 metals, its reflectance near 633 nm missed the measured one by 4 percentage points in the median, but by 19 to 28 in copper, TiN and AuAl₂, and in an earlier test by 38 in VN."}, "notes": ["The spectrum is that of independent particles, without local fields or spin–orbit coupling. The free electrons' damping isn't calculated, but taken as 0.1 eV. The transitions between bands are smeared by 0.1 eV, and their lifetimes, which would smooth peaks and dips, are left out.", "A reflectance is a flat surface's at normal incidence, and the colour is that of its mirror reflection in daylight. They and ε are means over polarisations. The film is free-standing and has that mean ε, and the sunlight is AM1.5G. The sphere is far smaller than the wavelength, and a value for a range is a mean over photon energy.", "These are the figures of the magnetic order that is given, and can change much with that order. The plasma energy and colour can be far off if the moments are false.", "The lowest plasmon is taken as the first energy at which ε₁ rises through zero with an ε₂ under 2, or under 5 if that zero is sharp. The strongest peak of energy loss can lie far higher. Over 8 eV ε₁ often grazes zero, so the plasmon can be many eV wide, and another zero could have counted. Its energy hasn't been tested against measurement.", "The remaining notes are on the crystal's structure and ground state.", "r²SCAN can give a metal moments that are too large, or that the real one lacks, and can choose the wrong order."], "caution": "The crystal's structure or ground state is in some doubt; see the notes after the results.", "values": {"unscreened_plasma_energy_of_free_electrons_eV": 6.54, "least_unscreened_plasma_energy_over_polarisations_eV": 5.63, "polarisation_of_plasmon_and_onset": "across c", "lowest_plasmon_eV": 8.21, "interband_onset_eV": null, "reflectance_percent": {"450 nm": 68, "550 nm": 74, "633 nm": 74, "650 nm": 74}, "permittivity_at_633_nm": {"ε1": -20, "ε2": 25}, "interband_ε2": {"0.5 eV": 113, "0.75 eV": 83, "1 eV": 66, "1.25 eV": 44, "1.5 eV": 35, "2 eV": 24, "3 eV": 12, "5 eV": 5.0}, "plasmonic_quality_−ε1/ε2_at_633_nm": 0.81, "colour_CIELAB": {"L*": 89, "a*": -2, "b*": 4, "C*": 5}, "sunlight_absorbed_by_an_opaque_piece_percent": 24, "daylight_through_a_10_nm_film_percent": 17, "width_of_hyperbolic_range_eV": 0.0, "absorption_of_a_small_sphere_in_water_um2_per_um3": {"400 to 700 nm": 12, "700 to 1350 nm": 2.4}, "mean_interband_ε2_from_800_to_2500_nm": 65}, "structure": {"cell": {"a": 2.685, "c": 11.058}, "sites": [["Ni", "2a", 0, 0, 0], ["Rh", "2a", 0, 0, 0.3479], ["Pd", "2a", 0, 0, 0.6645]], "relaxed_in": "r²SCAN", "starting_structure": "a calculated one from the Alexandria database"}, "ground_state": {"method": "r²SCAN", "program": "dft", "energy_above_hull_meV_per_atom": 38, "magnetic_order": "ferromagnetic"}, "notes_on_the_results": {"notes": ["The free electrons' plasma energy is 6.54 eV (6.9 across c and 5.6 along c). The plasmon is given for light polarised across c, where the crystal conducts best. With the transitions between bands, the lowest plasmon lies at 8.21 eV, where that polarisation's ε₁ rises through zero and ε₂, with the free electrons' part, is 1.8.", "For light polarised across c, the ε₂ of the transitions between bands is already over 1 at 0.3 eV, the lowest energy that is looked at, so no onset is given. A clear window, in which it stays under 1 just above the plasmon, is looked for only where the plasmon lies under 5 eV.", "The absorption of a small sphere of it in water has no strong, clear peak between 0.5 and 5 eV, but rises to 108 μm² per μm³ by 5 eV. The sphere's plasmon needs ε₁ near −3.5 and a small ε₂.", "The remaining notes are on the crystal's structure and ground state.", "The ground state leaves out spin–orbit coupling, which is strong on Rh, and can change or remove the moments, and with them the order and any gap."]}, "run_times": {"this_property": ["r²SCAN single point with independent-particle optics (3 atoms, 5,400 k-points, 58 bands, k·p interpolation between the k-points, spin-polarised): 3.4 min on 4 vCPUs (AMD EPYC)."]}}